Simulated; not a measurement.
{"formula": "BaPtAs2", "space_group": "Cmcm", "property": "Raman spectrum", "method": {"name": "harmonic modes at Γ, from force constants by perturbation theory in r²SCAN", "program": "The DFT code, with our own scripts for the modes and their symmetries", "known_error": "In our tests on 8 metals, half of 23 measured Raman lines were met within 2.1%, but three were 13 to 15% off."}, "notes": ["Only a few kinds of bond are examined in naming a mode's motion, so it may also stretch others.", "The lines' areas aren't calculated.", "The k-points can move a metal's low modes far: in our tests a denser mesh raised one by half in one metal, and made a large imaginary one real in another.", "Wavevectors q are in the reciprocal axes of the conventional cell.", "The values leave out spin–orbit coupling."], "caution": "Some of these results are doubtful; see the notes after them.", "values": {"lines_allowed_by_symmetry": 12, "strongest_line_cm-1": null, "strongest_line_percent_of_area": null, "strongest_line_efficiency_1e-9_per_cm_per_sr": null, "total_efficiency_1e-9_per_cm_per_sr": null, "lines": [{"frequency_cm-1": 53, "symmetry": "B3g", "kinetic_energy_and_motion": "As 52%, Ba 41%; stretches As–As"}, {"frequency_cm-1": 61, "symmetry": "B1g", "kinetic_energy_and_motion": "As 93%"}, {"frequency_cm-1": 85, "symmetry": "B1g", "kinetic_energy_and_motion": "Pt 57%, Ba 42%"}, {"frequency_cm-1": 92, "symmetry": "B3g", "kinetic_energy_and_motion": "Ba 55%, As 31%"}, {"frequency_cm-1": 95, "symmetry": "Ag", "kinetic_energy_and_motion": "Pt 82%"}, {"frequency_cm-1": 99, "symmetry": "B3g", "kinetic_energy_and_motion": "Pt 71%, As 26%"}, {"frequency_cm-1": 100, "symmetry": "B1g", "kinetic_energy_and_motion": "Ba 53%, Pt 35%"}, {"frequency_cm-1": 111, "symmetry": "Ag", "kinetic_energy_and_motion": "Ba 83%, Pt 15%"}, {"frequency_cm-1": 151, "symmetry": "Ag", "kinetic_energy_and_motion": "As 100%"}, {"frequency_cm-1": 169, "symmetry": "Ag", "kinetic_energy_and_motion": "As 93%; stretches Pt–As"}, {"frequency_cm-1": 175, "symmetry": "B1g", "kinetic_energy_and_motion": "As 94%; stretches Pt–As"}, {"frequency_cm-1": 194, "symmetry": "B3g", "kinetic_energy_and_motion": "As 91%; stretches Pt–As"}], "optical_modes_by_where_symmetry_allows_them": {"Raman": "4Ag + 4B1g + 4B3g", "infrared": "3B1u + 3B2u + 3B3u"}}, "structure": {"cell": {"a": 4.708, "b": 17.192, "c": 4.647}, "sites": [["Ba", "4c", 0, 0.1049, 0.25], ["Pt", "4c", 0, 0.3114, 0.25], ["As", "4c", 0, 0.4612, 0.25], ["As", "4c", 0, 0.7495, 0.25]], "relaxed_in": "r²SCAN", "starting_structure": "a calculated one from the Materials Project"}, "ground_state": {"method": "r²SCAN", "program": "dft", "energy_above_hull_meV_per_atom": 27, "magnetic_order": "none"}, "notes_on_the_results": {"notes": ["In r²SCAN the crystal has no gap, so any laser would be in resonance.", "Its harmonic spectrum, by frozen waves, leaves it unsettled whether any mode is imaginary. The lowest came out at 6i cm⁻¹ at q = (0, 1/2, 0)."]}, "run_times": {"this_property": ["r²SCAN DFPT Γ-point phonons with their ground state (8 atoms, 512 k-points): 16 min on 16 vCPUs (AMD EPYC)."]}}